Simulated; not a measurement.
{"material": "amorphous Zr₂Al₂O₇", "defect": "C in place of O", "method": "These results are calculated by density functional theory, in the hybrid HSE06 unless a key names another functional. The film is modelled by 6 periodic cells, with no surface, which were chosen from 8 for a low energy and a wide gap. First the learned potential PET-MAD-S 1.6 quenched them from the melt at about 60 K/ps, with springs to keep hot anions from pairing. r²SCAN then aged each by keeping whichever of over 100 local disturbances lowered it, and r²SCAN+rVV10 relaxed it to zero stress. Plain r²SCAN then relaxed its atoms once more. Each site is a random O atom of a cell. The film only relaxes about the defect, and isn't melted or annealed with it, so an impurity that was there during growth may be bonded otherwise. Our plane-wave PAW DFT code relaxed each charge at fixed volume and spin, first in r²SCAN (500 eV) from distorted starts and from the neighbouring charges' structures, and then in HSE06 (450 eV) from the best of those, at Γ. Spin–orbit coupling and zero-point motion are left out. Charged cells have Kumagai and Oba's correction, and vertical levels that of Gake et al., both in our own code, with the film's dielectric constants from perturbation theory in r²SCAN, at Γ in one to three of its cells.", "known_error": "In our tests, mostly on vacancies, H and main-group guests in oxides and nitrides, a site's thermodynamic level in HSE06 moved by 0.05 eV in VASP at the same structures (root mean square), by 0.2 in a cell four times as large, and by 0.2 with 60% more starts, which moved a mean of six sites by 0.1. Most hardly moved, and a few by 1 eV or more. Those starts moved HSE06's vertical levels by 0.4 eV, and formation energies in both HSE06 and r²SCAN by 0.2, apart from two sites in Si₃N₄. Where we compared them, HSE06's gaps of such cells lay from about 1.5 eV under measured ones (SiO₂ and AlN) to about 1 over (Nb₂O₅), so whether a level near an edge is in a real film's gap isn't settled.", "check_against_measurements": "In HSE06, eleven vertical levels in amorphous oxides were 0.9 eV from measured absorption, photoemission and detrapping energies (root mean square), which misses our bar of 0.6, though an absorption also has the attraction that these leave out. The error in a change was 1.2 eV, against 2.1 for predicting none. HSE06's thermodynamic levels in two silicate glasses failed against redox potentials in melts: under 80% of pairs were in order, and changes were worse than predicting none. A melt compensates each charge and these cells don't, and the errors follow the defect's charge, by about 1 eV for each unit.", "definitions": "A level is the Fermi level at which two relaxed charges are equal in energy, whatever barrier lies between them. A vertical level keeps the atoms of its first charge, and has no attraction between electron and hole. Each method's edges are its own highest filled and lowest empty levels of the same cell with nothing added. They can be tail states, and they and the film's own traps can lie on the miscoordinated atoms that a fast quench leaves. U is the level at which a charge gains an electron less that at which it loses one. It is given only at sites where every carrier is on or beside the defect, so its mean needn't be the difference of the mean levels. A carrier counts as spread if under about half of it lies in a sphere of 15 atoms' volume. So small a cell can't hold a shallow, hydrogen-like state. A state with no unpaired electron is spin-restricted. Each method has its own state of each charge, which is the lowest that it found, except that one with a spread carrier has to be 0.7 eV lower to count, and one with a carrier trapped elsewhere 0.5 eV. Charges that weren't tried can be lower, as the film itself can trap further carriers. A bond is any contact within 0.45 Å of the covalent radii's sum that no third atom bridges at over 80°. Formation energies have the Fermi level at the method's own valence edge, and exchange atoms with graphite and O₂ molecules. They leave out what the glass itself gained, where undoing the defect shows a gain. An atom's spin or share is that in its Voronoi cell.", "charges_tried": ["+2", "+1", "0", "−1", "−2"], "site": "3 of 6", "place_angstrom": [3.62, 9.01, 1.01], "bonds_of_the_O_that_was_there_in_r2scan": "Al at 2.00, Zr at 2.13, Zr at 2.37, Zr at 2.38 Å", "the_host_cells_atoms_by_number_of_bonds_in_r2scan": {"Al": {"4": 6, "5": 11, "6": 3}, "O": {"2": 1, "3": 41, "4": 27, "5": 1}, "Zr": {"6": 5, "7": 9, "8": 6}}, "structure_before_relaxing_made_from_the_r2scan_host": {"lattice_angstrom": [[10.714, -0.112, -0.117], [-0.111, 10.955, 0.181], [-0.117, 0.184, 10.579]], "positions_angstrom": {"Al1": [8.22, 5.97, 4.53], "Al2": [-0.12, 9.54, 8.45], "Al3": [1.67, 11.92, 8.99], "Al4": [3.03, 5.37, 9.95], "Al5": [2.36, 6.04, 5.57], "Al6": [3.88, 1.42, 3.73], "Al7": [2.24, 8.37, 7.06], "Al8": [3.09, 9.42, 4.25], "Al9": [5.32, 5.04, 1.35], "Al10": [0.44, 10.5, 5.94], "Al11": [8.19, 6.18, 1.5], "Al12": [6.21, 10.92, 4.42], "Al13": [10.07, 7.25, 6.2], "Al14": [9.05, 4.87, 7.51], "Al15": [2.43, 8.72, 9.98], "Al16": [0.48, 9.7, 2.77], "Al17": [6.4, 0.67, 9.99], "Al18": [9.58, 0.92, 4.0], "Al19": [8.04, 8.99, 10.18], "Al20": [10.27, 1.46, 7.39], "O21": [3.46, 7.43, 6.14], "O22": [1.35, 4.75, 6.34], "O23": [5.18, 2.95, 7.46], "O24": [4.55, 4.38, 10.53], "O25": [7.58, 3.0, 1.59], "O26": [10.49, 10.19, 4.18], "O27": [0.03, 1.33, 9.42], "O28": [7.52, 8.66, 8.51], "O29": [3.18, 10.85, 3.2], "O30": [9.52, 5.05, 0.88], "O31": [9.71, 9.64, 9.77], "O32": [1.08, 7.31, 6.11], "O33": [3.54, 7.08, 9.63], "O34": [7.69, 10.77, 10.78], "O35": [8.66, 0.64, 7.5], "O36": [5.28, 4.23, 2.88], "O37": [8.04, 10.95, 4.48], "O38": [4.25, 8.09, 3.63], "O39": [9.62, 4.55, 9.16], "O40": [9.45, 2.41, 0.06], "O41": [1.24, 5.3, 9.75], "O42": [9.86, 9.13, 6.68], "O43": [9.32, 5.28, 5.77], "O44": [4.66, 10.03, 5.07], "O45": [3.22, 2.28, 2.34], "O46": [9.79, 1.19, 2.27], "O47": [10.56, 1.17, 5.52], "O48": [6.85, 3.41, 5.56], "O49": [5.54, 9.14, 7.09], "O50": [0.85, 3.25, 1.36], "O51": [8.86, 7.26, 0.18], "O52": [2.43, 5.87, 3.78], "O53": [8.99, 2.66, 4.07], "O54": [9.31, 3.02, 7.04], "O55": [4.94, 0.8, 0.14], "O56": [1.74, 8.62, 3.27], "O57": [7.41, 7.53, 2.46], "O58": [2.77, 5.2, 1.28], "O59": [2.07, 10.51, 10.01], "O60": [8.18, 5.06, 3.06], "O61": [6.55, 6.13, 5.12], "O62": [6.73, 2.38, 9.48], "O63": [6.9, 5.35, 0.56], "O64": [1.14, 8.31, 8.6], "O65": [1.11, 2.54, 7.71], "O66": [3.78, 1.5, 5.49], "O67": [9.22, 7.45, 4.58], "O68": [6.28, -2.27, 10.36], "O69": [6.42, 0.61, 5.99], "O70": [7.17, 8.8, 5.33], "O71": [0.19, 4.42, 3.54], "O72": [3.35, 1.3, 7.99], "O73": [9.58, 9.36, 1.94], "O74": [1.88, 2.93, 4.71], "O75": [3.47, 9.21, 8.28], "O76": [1.38, 7.54, 0.54], "O77": [9.65, 6.64, 7.86], "O78": [4.77, 6.65, 1.66], "O79": [1.06, -0.05, 1.41], "O80": [2.39, 2.13, 10.19], "O81": [5.61, 6.62, 7.51], "O82": [6.43, 9.87, 2.97], "O83": [0.66, 10.96, 7.73], "O84": [7.36, 4.45, 8.02], "O85": [3.86, 4.81, 5.86], "O86": [3.2, 4.16, 8.53], "O87": [5.94, 11.2, 8.5], "O88": [2.13, 9.81, 5.86], "O89": [5.67, 1.46, 3.52], "Zr90": [3.04, 0.32, 0.98], "Zr91": [10.71, 3.5, 5.26], "Zr92": [9.77, 0.45, 11.0], "Zr93": [5.72, 4.83, 6.61], "Zr94": [4.5, 0.0, 6.83], "Zr95": [7.2, 2.18, 7.24], "Zr96": [2.76, 7.1, 2.16], "Zr97": [7.54, 9.91, 7.02], "Zr98": [5.23, 8.06, 8.8], "Zr99": [9.63, 3.32, 2.13], "Zr100": [2.14, 3.94, 2.8], "Zr101": [8.36, 9.04, 3.54], "Zr102": [10.45, 6.58, 9.86], "Zr103": [5.53, 8.5, 1.83], "Zr104": [5.37, 7.84, 5.46], "Zr105": [7.83, 4.01, 10.19], "Zr106": [4.36, 2.7, 9.4], "Zr107": [0.49, 3.38, 9.95], "Zr108": [6.79, 3.18, 3.46], "Zr109": [2.87, 3.12, 6.61], "C110": [3.62, 9.01, 1.01]}}, "gap_in_hse06_ev": 5.06, "gap_in_r2scan_ev": 3.94, "levels": [{"charges": "+2/+1", "above_valence_edge_in_hse06_ev": 2.75, "below_conduction_edge_in_hse06_ev": 2.31, "above_valence_edge_in_r2scan_ev": 1.93}, {"charges": "+1/0", "above_valence_edge_in_hse06_ev": 3.01, "below_conduction_edge_in_hse06_ev": 2.05, "above_valence_edge_in_r2scan_ev": 2.18}, {"charges": "0/−1", "above_valence_edge_in_hse06_ev": 3.1, "below_conduction_edge_in_hse06_ev": 1.96, "above_valence_edge_in_r2scan_ev": 2.27}, {"charges": "−1/−2", "above_valence_edge_in_hse06_ev": 2.92, "below_conduction_edge_in_hse06_ev": 2.14, "above_valence_edge_in_r2scan_ev": 2.24}, {"charges": "0/−2", "above_valence_edge_in_hse06_ev": 3.01, "below_conduction_edge_in_hse06_ev": 2.05, "above_valence_edge_in_r2scan_ev": 2.26}], "vertical_levels": [{"from_charge": "+2", "to_charge": "+1", "above_valence_edge_in_hse06_ev": 4.37, "below_conduction_edge_in_hse06_ev": 0.69}, {"from_charge": "+1", "to_charge": "+2", "above_valence_edge_in_hse06_ev": 1.42, "below_conduction_edge_in_hse06_ev": 3.64}, {"from_charge": "+1", "to_charge": "0", "above_valence_edge_in_hse06_ev": 4.6, "below_conduction_edge_in_hse06_ev": 0.46}, {"from_charge": "0", "to_charge": "+1", "above_valence_edge_in_hse06_ev": 1.08, "below_conduction_edge_in_hse06_ev": 3.98}, {"from_charge": "−1", "to_charge": "0", "above_valence_edge_in_hse06_ev": 1.28, "below_conduction_edge_in_hse06_ev": 3.79}, {"from_charge": "−1", "to_charge": "−2", "above_valence_edge_in_hse06_ev": 4.17, "below_conduction_edge_in_hse06_ev": 0.89}, {"from_charge": "−2", "to_charge": "−1", "above_valence_edge_in_hse06_ev": 1.74, "below_conduction_edge_in_hse06_ev": 3.33}], "u_by_charge_in_hse06_ev": {"+1": 0.26, "0": 0.09, "−1": -0.18}, "states_in_hse06": [{"charge": "+2", "unpaired_electrons": 0, "carriers": "on or beside the defect", "lowest_of_the_charges_tried_at_fermi_levels": "below 2.75 eV", "formation_energy_in_r2scan_ev": 4.07, "correction_included_in_hse06_ev": 0.4, "bonds_of_the_added_C": "O at 1.28, Zr at 2.35, Zr at 2.38, Zr at 2.57 Å", "new_bonds_between_anions": ["O59–C110 at 1.28 Å"], "unpaired_electrons_tried_in_either_method": [0, 2], "starts": {"HSE06": 1, "r²SCAN": 18}, "largest_force_ev_per_angstrom": 0.01, "relaxed_positions_of_atoms_that_moved_over_0.15_angstrom": {"Al3": [1.62, 12.17, 8.85], "Al4": [3.06, 5.22, 9.95], "Al6": [3.63, 1.65, 3.95], "Al15": [2.36, 8.26, 9.72], "Al17": [6.15, 0.09, 10.08], "Al19": [8.3, 9.05, 10.24], "O22": [1.43, 4.67, 6.21], "O28": [7.37, 8.73, 8.75], "O29": [2.87, 11.08, 3.46], "O31": [9.85, 9.71, 9.75], "O33": [3.57, 6.93, 9.58], "O45": [3.34, 2.37, 2.29], "O56": [1.8, 8.7, 3.08], "O59": [2.67, 9.83, 10.68], "O65": [1.12, 2.52, 7.54], "O66": [3.82, 1.45, 5.7], "O68": [5.63, -1.68, 10.37], "O71": [0.26, 4.29, 3.62], "O72": [3.39, 1.18, 8.14], "O74": [2.26, 2.85, 4.56], "O75": [3.39, 9.08, 8.27], "O76": [1.42, 7.37, 0.45], "O79": [1.07, 0.0, 1.25], "O89": [5.51, 1.51, 3.64], "Zr90": [3.07, 0.65, 1.22], "Zr106": [4.51, 2.61, 9.39], "C110": [3.46, 9.32, 1.13]}}, {"charge": "+1", "unpaired_electrons": 1, "carriers": "on or beside the defect", "lowest_of_the_charges_tried_at_fermi_levels": "above 2.75 eV and below 3.01 eV", "formation_energy_in_r2scan_ev": 6.0, "correction_included_in_hse06_ev": 0.07, "bonds_of_the_added_C": "O at 1.36, Zr at 2.22, Zr at 2.29, Zr at 2.57 Å", "new_bonds_between_anions": ["O59–C110 at 1.37 Å"], "atoms_with_most_spin": [{"atom": "C110", "spin": 0.58}, {"atom": "O59", "spin": 0.17, "from_the_added_atom_angstrom": 1.4, "bonds": "C at 1.36, Al at 1.82, Zr at 2.25 Å"}], "other_minima": [{"uncorrected_energy_over_this_in_hse06_ev": 0.37, "unpaired_electrons": 1}], "unpaired_electrons_tried_in_either_method": [1, 3], "starts": {"HSE06": 2, "r²SCAN": 21}, "largest_force_ev_per_angstrom": 0.021, "relaxed_positions_of_atoms_that_moved_over_0.15_angstrom": {"Al3": [1.61, 12.15, 8.86], "Al6": [3.63, 1.65, 3.93], "Al15": [2.38, 8.36, 9.77], "O22": [1.41, 4.66, 6.19], "O29": [2.87, 11.07, 3.45], "O55": [4.97, 0.95, 0.18], "O59": [2.8, 9.93, 10.59], "O66": [3.83, 1.46, 5.69], "O71": [0.26, 4.27, 3.61], "O74": [2.29, 2.86, 4.55], "O79": [1.1, -0.05, 1.24], "O89": [5.52, 1.52, 3.61], "Zr90": [3.11, 0.56, 1.21], "C110": [3.62, 9.32, 1.1]}}, {"charge": "0", "unpaired_electrons": 0, "carriers": "on or beside the defect", "lowest_of_the_charges_tried_at_fermi_levels": "above 3.01 eV and below 3.01 eV", "formation_energy_in_r2scan_ev": 8.17, "bonds_of_the_added_C": "O at 1.58, Al at 2.09, Zr at 2.19, Zr at 2.43, Zr at 2.67 Å", "new_bonds_between_anions": ["O68–C110 at 1.58 Å"], "other_minima": [{"uncorrected_energy_over_this_in_hse06_ev": 0.7, "unpaired_electrons": 2}], "unpaired_electrons_tried_in_either_method": [0, 2], "starts": {"HSE06": 3, "r²SCAN": 23}, "largest_force_ev_per_angstrom": 0.036, "relaxed_positions_of_atoms_that_moved_over_0.15_angstrom": {"Al2": [0.14, 9.74, 8.7], "Al6": [3.55, 1.55, 3.96], "Al9": [5.48, 5.0, 1.37], "Al11": [8.34, 6.21, 1.36], "Al12": [6.11, 10.87, 4.63], "Al13": [10.11, 7.43, 6.26], "Al17": [6.07, 0.08, 10.21], "Al19": [8.27, 8.96, 10.76], "O22": [1.42, 4.65, 6.2], "O26": [10.32, 10.14, 4.17], "O28": [7.12, 8.67, 9.29], "O29": [2.86, 10.96, 3.45], "O30": [9.54, 4.93, 0.78], "O31": [9.48, 9.81, 9.67], "O34": [7.53, 10.71, 11.1], "O37": [7.87, 11.04, 4.14], "O38": [4.1, 8.11, 3.62], "O42": [9.96, 9.16, 6.83], "O43": [9.34, 5.1, 5.66], "O44": [4.55, 9.96, 5.25], "O49": [5.58, 9.14, 7.3], "O51": [9.22, 7.21, 0.12], "O55": [4.9, 0.93, 0.24], "O57": [7.55, 7.9, 1.82], "O59": [1.55, 10.35, 9.76], "O60": [8.32, 5.35, 2.93], "O61": [6.62, 6.26, 5.07], "O63": [6.98, 5.44, 0.45], "O64": [1.06, 8.17, 8.59], "O66": [3.8, 1.41, 5.73], "O68": [5.15, -1.55, 10.51], "O69": [6.45, 0.53, 6.13], "O70": [7.43, 8.93, 5.79], "O71": [0.25, 4.25, 3.57], "O72": [3.41, 1.25, 8.17], "O74": [2.23, 2.81, 4.58], "O77": [9.57, 6.59, 7.73], "O82": [6.33, 9.29, 3.65], "O83": [0.63, 11.1, 7.64], "O88": [1.96, 9.72, 5.85], "O89": [5.47, 1.33, 3.63], "Zr90": [3.01, 0.52, 1.17], "Zr94": [4.51, -0.04, 6.98], "Zr97": [7.55, 9.85, 7.57], "Zr98": [5.15, 7.96, 8.88], "Zr102": [10.59, 6.54, 9.65], "Zr103": [5.43, 8.43, 2.05], "Zr104": [5.49, 7.99, 5.55], "Zr106": [4.53, 2.67, 9.43], "Zr108": [6.71, 2.93, 3.46], "C110": [3.77, 9.26, 0.89]}}, {"charge": "−1", "unpaired_electrons": 1, "carriers": "on or beside the defect", "formation_energy_in_r2scan_ev": 10.45, "correction_included_in_hse06_ev": 0.1, "bonds_of_the_added_C": "Al at 2.06, Zr at 2.18, Zr at 2.35, Zr at 2.42 Å", "atoms_with_most_spin": [{"atom": "C110", "spin": 0.73}], "other_minima": [{"uncorrected_energy_over_this_in_hse06_ev": 0.12, "unpaired_electrons": 1}], "unpaired_electrons_tried_in_either_method": [1], "starts": {"HSE06": 2, "r²SCAN": 22}, "largest_force_ev_per_angstrom": 0.019, "relaxed_positions_of_atoms_that_moved_over_0.15_angstrom": {"Al2": [0.29, 9.8, 8.89], "Al6": [3.7, 1.6, 3.84], "Al13": [10.1, 7.42, 6.26], "O22": [1.38, 4.57, 6.11], "O29": [2.98, 10.99, 3.37], "O43": [9.2, 5.08, 5.72], "O45": [3.31, 2.24, 2.16], "O59": [1.73, 10.42, 9.8], "O66": [3.81, 1.35, 5.65], "O71": [0.31, 4.14, 3.59], "O74": [2.55, 2.92, 4.46], "Zr90": [3.05, 0.42, 1.09], "Zr91": [10.5, 3.5, 5.31]}}, {"charge": "−2", "unpaired_electrons": 0, "lowest_of_the_charges_tried_at_fermi_levels": "above 3.01 eV", "formation_energy_in_r2scan_ev": 12.69, "correction_included_in_hse06_ev": 0.32, "bonds_of_the_added_C": "Al at 2.00, Zr at 2.10, Zr at 2.11, Zr at 2.38 Å", "unpaired_electrons_tried_in_either_method": [0], "starts": {"HSE06": 1, "r²SCAN": 12}, "largest_force_ev_per_angstrom": 0.046, "relaxed_positions_of_atoms_that_moved_over_0.15_angstrom": {"Al2": [0.35, 9.81, 8.96], "Al13": [10.07, 7.42, 6.24], "O42": [9.77, 9.21, 6.55], "O43": [9.26, 5.14, 5.72], "O45": [3.33, 2.51, 2.53], "O59": [1.8, 10.44, 9.82], "O68": [6.42, -2.45, 10.36], "O87": [5.81, 11.28, 8.55], "Zr90": [3.1, 0.08, 0.93]}}]}